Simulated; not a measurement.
{"material": "PtCu", "structure_type": "space group R-3m", "space_group": "R-3m (166)", "method": "Plane-wave PAW DFT, on a perfect, fully ordered crystal. r²SCAN, PBEsol and RPBE each relaxed it at 0 K within its space group, and searched its primitive cell for a lower electronic or magnetic state. Each keeps its own lattice. The main method is r²SCAN, whose lattice and moments any further method takes, with no such search. Spin–orbit coupling is left out unless it's named. The linearised Boltzmann equation was solved with harmonic phonons and their couplings from density-functional perturbation theory. It leaves out thermal expansion, anharmonicity, defects, and scattering by other electrons or by spins. A mean resistivity is that of the mean conductivity. A mean free path is the Fermi surface's ρλ over the resistivity, unless it's weighted by the current.", "lab_check": "This method missed its lab check. At room temperature the main method differed from the measured phonon-limited resistivities of 10 compounds by a factor of 1.6 on average (7 too low). Studies of one compound can differ by 70%. It differed from 16 less certain values, most of which include defects' resistance, by a factor of 1.9 on average (15 too low).", "conventional_cell_by_method": {"r²SCAN": {"a_A": 2.7179, "c_A": 12.7688}, "PBEsol": {"a_A": 2.7, "c_A": 12.7358}, "RPBE": {"a_A": 2.7568, "c_A": 13.0728}}, "primitive_cell_in_r²SCAN": {"vectors_A": [[1.3589, 0.7846, 4.2563], [-1.3589, 0.7846, 4.2563], [0.0, -1.5692, 4.2563]], "fractional_sites": [["Pt", 0.0, 0.0, 0.0], ["Cu", 0.5, 0.5, 0.5]]}, "by_method": {"r²SCAN": {"resistivity_uohm_cm": {"295 K": {"along a": 2.89, "along c": 4.68, "mean": 3.31}, "373 K": {"along a": 3.7, "along c": 5.98, "mean": 4.24}, "673 K": {"along a": 6.8, "along c": 10.9, "mean": 7.77}}, "at_295_K": {"mean_free_path_nm": {"along a": 23.3, "along c": 32.3}, "current_weighted_mean_free_path_nm": {"along a": 25.4, "along c": 33.1}}, "on_the_0_K_Fermi_surface": {"electron_phonon_coupling": 0.163, "transport_coupling": {"along a": 0.177, "along c": 0.111}, "log_mean_phonon_meV": 15.1, "squared_plasma_energy_eV2": {"along a": 64.2, "along c": 25.9}}}, "PBEsol": {"resistivity_uohm_cm": {"295 K": {"along a": 2.76, "along c": 4.45, "mean": 3.16}, "373 K": {"along a": 3.55, "along c": 5.7, "mean": 4.06}, "673 K": {"along a": 6.57, "along c": 10.4, "mean": 7.48}}, "at_295_K": {"mean_free_path_nm": {"along a": 24.3, "along c": 32.1}, "current_weighted_mean_free_path_nm": {"along a": 26.3, "along c": 32.7}}, "on_the_0_K_Fermi_surface": {"electron_phonon_coupling": 0.149, "transport_coupling": {"along a": 0.162, "along c": 0.103}, "log_mean_phonon_meV": 15.7, "squared_plasma_energy_eV2": {"along a": 61.6, "along c": 25.3}}}, "RPBE": {"resistivity_uohm_cm": {"295 K": {"along a": 3.23, "along c": 4.97, "mean": 3.65}, "373 K": {"along a": 4.13, "along c": 6.35, "mean": 4.67}, "673 K": {"along a": 7.57, "along c": 11.5, "mean": 8.55}}, "at_295_K": {"mean_free_path_nm": {"along a": 21.6, "along c": 30.6}, "current_weighted_mean_free_path_nm": {"along a": 23.6, "along c": 31.2}}, "on_the_0_K_Fermi_surface": {"electron_phonon_coupling": 0.16, "transport_coupling": {"along a": 0.173, "along c": 0.106}, "log_mean_phonon_meV": 14.3, "squared_plasma_energy_eV2": {"along a": 56.4, "along c": 23.2}}}, "r²SCAN with spin–orbit coupling": {"resistivity_uohm_cm": {"295 K": {"along a": 3.52, "along c": 6.34, "mean": 4.14}, "373 K": {"along a": 4.52, "along c": 8.1, "mean": 5.3}, "673 K": {"along a": 8.33, "along c": 14.7, "mean": 9.74}}, "at_295_K": {"mean_free_path_nm": {"along a": 20.3, "along c": 27.3}, "current_weighted_mean_free_path_nm": {"along a": 21.9, "along c": 27.8}}, "on_the_0_K_Fermi_surface": {"electron_phonon_coupling": 0.161, "transport_coupling": {"along a": 0.179, "along c": 0.113}, "log_mean_phonon_meV": 15.1, "squared_plasma_energy_eV2": {"along a": 54.4, "along c": 19.8}}}}, "mean_resistivity_at_295_K": {"range_across_methods_as_percent_of_their_mean": 27.0, "over_copper's_in_the_same_functional": {"r²SCAN": 2.0, "PBEsol": 1.95, "RPBE": 1.96, "r²SCAN with spin–orbit coupling": 2.49}}, "convergence_in_r²SCAN_at_295_K": {"meshes": {"electrons": [24, 24, 24], "phonons": [6, 6, 6], "scattering": [24, 24, 24]}, "compared_with": {"electrons": [36, 36, 36], "phonons": [9, 9, 9], "scattering": [34, 34, 34]}, "largest_change_of_the_resistivity_along_an_axis_percent": -0.9}, "run_times": ["r²SCAN relaxation of the crystal, with a search for lower electronic states, in the DFT code (2 atoms): 100 s on 32 vCPUs (AMD EPYC 9755).", "PBEsol relaxation of the crystal, with a search for lower electronic states, in the DFT code (2 atoms): 67 s on 32 vCPUs (Intel Xeon).", "RPBE relaxation of the crystal, with a search for lower electronic states, in the DFT code (2 atoms): 61 s on 32 vCPUs (AMD EPYC 9755).", "r²SCAN phonons and phonon-limited resistivity, in the DFT code, 2 runs (2 atoms): 126 to 626 s each on one H100.", "PBEsol phonons and phonon-limited resistivity, in the DFT code (2 atoms): 93 s on one H100.", "RPBE phonons and phonon-limited resistivity, in the DFT code, 2 runs (2 atoms): 68 to 71 s each on one H100.", "r²SCAN with spin–orbit coupling phonons and phonon-limited resistivity, in the DFT code (2 atoms): 299 s on one H100.", "r²SCAN phonons and phonon-limited resistivity, in the DFT code (2 atoms): 2,067 s on 32 vCPUs (AMD EPYC 9755).", "PBEsol phonons and phonon-limited resistivity, in the DFT code (2 atoms): 1,118 s on 32 vCPUs (AMD EPYC 9755).", "r²SCAN with spin–orbit coupling phonons and phonon-limited resistivity, in the DFT code (2 atoms): 7,256 s on 32 vCPUs (Intel Xeon)."]}